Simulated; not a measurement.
{"formula": "Y3C", "space_group": "R-3m", "property": "relaxed structure and formation energy", "method": {"name": "r²SCAN", "program": "dft", "known_error": "On alloys and other crystals with few anions or none in our tests, it missed measured formation enthalpies by 0.05 eV per atom and volumes by 1.5% on average. Its competing phases and elements may have used any of our builds. Put on one zero, their energies agreed within 0.13 meV per atom in nine of ten, but about one magnetic run in fifty ended in another state."}, "notes": ["A learned potential took the relaxation's first steps, and DFT finished it. No distortion of lower symmetry was looked for, except any that an order of spins or orbitals brings, so the crystal may be unstable against one.", "The hull is built from a list of measured and predicted phases of these elements, in the same method. Most of those were relaxed by a learned potential and then loosely by DFT, which in a few left the potential's cell as it was.", "In our tests the cohesive energies of 22 transition metals missed by 0.4 eV per atom on average, and a compound carries its elements' errors in proportion.", "The states at the Fermi level are averaged over about 0.1 eV.", "A label such as Y1 counts that element's sites, in the structure's order.", "The formation energy is relative to hcp Y (ferromagnetic in r²SCAN, unlike the real metal; the moments lower that metal by about 40 meV per Y atom) and graphite.", "r²SCAN can give a metal moments that are too large, or that the real one lacks, and can choose the wrong order."], "caution": "Some of these results are doubtful; see the notes after them.", "structure": {"cell": {"a": 3.604, "c": 27.801}, "sites": [["Y", "3a", 0, 0, 0], ["Y", "6c", 0, 0, 0.2153], ["C", "3b", 0, 0, 0.5]], "relaxed_in": "r²SCAN", "before_relaxation": {"source": "a calculated one from the Alexandria database", "space_group": "R-3m", "cell": {"a": 3.594, "c": 27.443}, "sites": [["Y", "3a", 0, 0, 0], ["Y", "6c", 0, 0, 0.2161], ["C", "3b", 0, 0, 0.5]]}}, "values": {"formation_energy_eV_per_atom": -0.257, "energy_above_hull_meV_per_atom": 56, "cohesive_energy_eV_per_atom": 5.25, "band_gap_eV": 0.0, "states_at_fermi_level_per_eV_per_atom": 0.47, "unenhanced_sommerfeld_coefficient_mJ_per_K2_per_mol_of_atoms": 1.1, "density_g_per_cm3": 4.44, "volume_Å3_per_atom": 26.06, "magnetic_order": "ferromagnetic", "kind_of_order_is_decided_in_this_method": false, "net_moment_μB_per_formula_unit": 0.97, "dimensions_of_bonding": 3, "is_polar": false, "nearest_neighbours_Å": {"Y–C": 2.48, "Y–Y": 3.41}, "neighbours": {"Y1": "12 Y (6 at 3.60 and 6 at 3.89 Å) [cuboctahedron]", "Y2": "3 C at 2.48 Å and 12 Y (3 at 3.41, 6 at 3.60 and 3 at 3.89 Å)", "C": "6 Y at 2.48 Å [CY₆ octahedron, angles 87 to 93°]"}, "lowest_mixture_of_other_formulas": [{"formula": "Y2C", "space_group": "R-3m", "share_of_atoms": 0.75, "formation_energy_eV_per_atom": -0.418, "structure_is_from": "the Materials Project"}, {"formula": "Y", "share_of_atoms": 0.25}], "energy_above_that_mixture_meV_per_atom": 56}, "notes_on_the_results": {"notes": ["Opposed spins lay about as low or lower in the rougher runs, and that order may not have been relaxed in the structure by which parallel spins then gained, so the kind of order isn't decided.", "Through its 3 C, Y2 shares edges with 3 Y, and corners with 9 Y (Y–C–Y 93 to 180°).", "Another structure of this formula, one from Alexandria in space group Immm, lies 7 meV per atom below the crystal. That structure has a formation energy of −0.264 eV per atom and 26.1 Å³ per atom, and is listed with 4 atoms in its primitive cell. On its own mesh of k-points, that structure's gap is zero in r²SCAN.", "A distortion to a lower symmetry shifts atoms by up to 0.03 Å, which is averaged out in the structure that is given."]}, "run_times": {"relaxation_and_ground_state": ["The learned potential PET-MAD, first guess at the structure, which DFT may not use (4 atoms): 9 s on 4 vCPUs (Intel Xeon).", "r²SCAN single point (4 atoms, 100 k-points, spin-polarised): 9 s on 4 vCPUs (AMD EPYC).", "r²SCAN relaxation, 7 runs (spin-polarised): from 10 s (4 atoms, 432 k-points, 4 steps) to 36 s (16 atoms, 256 k-points, 4 steps) on 16 vCPUs (AMD EPYC), summing to 2.6 min.", "r²SCAN single point, 4 runs (light settings): from 6 s (4 atoms, 512 k-points) to 28 s (8 atoms, 256 k-points, spin-polarised) on 4 vCPUs (AMD EPYC), summing to 61 s.", "r²SCAN single point, 6 runs (spin-polarised): from 11 s (8 atoms, 256 k-points, light settings) to 20 s (16 atoms, 196 k-points, light settings) on 16 vCPUs (AMD EPYC), summing to 95 s.", "r²SCAN single point with band energies (16 atoms, 256 k-points, bands at 81 k-points, spin-polarised): 40 s on 16 vCPUs (AMD EPYC).", "Together these used 83 vCPU-minutes."]}}